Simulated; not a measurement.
{"formula": "TaWAl2", "space_group": "Pm", "property": "relaxed structure and formation energy", "method": {"name": "r²SCAN", "program": "dft", "known_error": "On alloys and other crystals with few anions or none in our tests, it missed measured formation enthalpies by 0.05 eV per atom and volumes by 1.5% on average. Its competing phases and elements may have used any of our builds. Put on one zero, their energies agreed within 0.13 meV per atom in nine of ten, but about one magnetic run in fifty ended in another state."}, "notes": ["A learned potential took the relaxation's first steps, and DFT finished it. No distortion of lower symmetry was looked for, except any that an order of spins or orbitals brings, so the crystal may be unstable against one.", "The values with spin–orbit coupling rest on a further run, with no atom moved. All the others leave it out.", "The hull is built from a list of measured and predicted phases of these elements, in the same method. Most of those were relaxed by a learned potential and then loosely by DFT, which in a few left the potential's cell as it was.", "In our tests the cohesive energies of 22 transition metals missed by 0.4 eV per atom on average, and a compound carries its elements' errors in proportion.", "The states at the Fermi level are averaged over about 0.1 eV.", "A label such as Al1 counts that element's sites, in the structure's order.", "The formation energy is relative to bcc Ta, bcc W and fcc Al.", "Our list of phases has no other structure of this formula, so none was compared."], "values": {"formation_energy_eV_per_atom": -0.178, "energy_above_hull_meV_per_atom": 100, "cohesive_energy_eV_per_atom": 5.95, "band_gap_eV": 0.0, "states_at_fermi_level_per_eV_per_atom": 0.36, "unenhanced_sommerfeld_coefficient_mJ_per_K2_per_mol_of_atoms": 0.86, "density_g_per_cm3": 10.98, "volume_Å3_per_atom": 15.84, "magnetic_order": "none", "formation_energy_with_spin_orbit_eV_per_atom": -0.172, "band_gap_with_spin_orbit_eV": 0.0, "states_at_fermi_level_with_spin_orbit_per_eV_per_atom": 0.37, "dimensions_of_bonding": 3, "is_polar": true, "nearest_neighbours_Å": {"Al–Al": 2.67, "Ta–Al": 2.67, "W–Al": 2.68}, "neighbours": {"Ta": "8 Al at 2.67 to 3.12 Å, 4 W (2 at 2.74 and 2 at 3.39 Å) and 2 Ta at 2.78 Å", "W": "8 Al at 2.68 to 3.20 Å, 4 Ta (2 at 2.74 and 2 at 3.39 Å) and 2 W at 2.78 Å", "Al1": "4 Al (2 at 2.67 and 2 at 2.78 Å), 4 Ta at 2.67 to 3.12 Å and 4 W (2 at 2.78 and 2 at 2.97 Å) [anticuboctahedron]", "Al2": "4 Al (2 at 2.67 and 2 at 2.78 Å), 4 W at 2.68 to 3.20 Å and 4 Ta (2 at 2.82 and 2 at 2.95 Å)"}, "lowest_mixture_of_other_formulas": [{"formula": "TaAl3", "space_group": "I4/mmm", "share_of_atoms": 0.667, "formation_energy_eV_per_atom": -0.369, "structure_is_from": "the Materials Project"}, {"formula": "TaW5", "space_group": "Cmmm", "share_of_atoms": 0.167, "formation_energy_eV_per_atom": -0.076, "structure_is_from": "Alexandria"}, {"formula": "TaW2", "space_group": "I4/mmm", "share_of_atoms": 0.167, "formation_energy_eV_per_atom": -0.119, "structure_is_from": "OQMD"}], "energy_above_that_mixture_meV_per_atom": 100}, "structure": {"cell": {"a": 2.784, "b": 4.506, "c": 5.089, "beta": 97.1}, "sites": [["Ta", "1a", 0, 0, 0], ["W", "1b", 0.1784, 0.5, 0.7211], ["Al", "1a", 0.5575, 0, 0.5035], ["Al", "1b", 0.5969, 0.5, 0.2255]], "relaxed_in": "r²SCAN", "before_relaxation": {"source": "a calculated one from the Alexandria database", "space_group": "Pm", "cell": {"a": 2.806, "b": 4.528, "c": 5.103, "beta": 97.16}, "sites": [["Ta", "1a", 0, 0, 0], ["W", "1b", 0.1758, 0.5, 0.7188], ["Al", "1a", 0.5599, 0, 0.5026], ["Al", "1b", 0.5936, 0.5, 0.2236]]}}, "notes_on_the_results": {"notes": ["No lower state came from starting with parallel or opposed spins."]}, "run_times": {"relaxation_and_ground_state": ["The learned potential PET-MAD, first guess at the structure, which DFT may not use (4 atoms): 10 s on 4 vCPUs (Intel Xeon).", "r²SCAN single point, 12 runs: from 8 s (4 atoms, 144 k-points, spin-polarised) to 37 s (8 atoms, 288 k-points, spin-polarised, light settings) on 4 vCPUs, summing to 3.2 min.", "r²SCAN relaxation, 2 runs (4 atoms): 10 s (630 k-points, 7 steps) and 24 s (3,400 k-points, 6 steps) on 16 vCPUs (AMD EPYC).", "r²SCAN single point with band energies (4 atoms, 720 k-points, bands at 934 k-points): 9 s on 16 vCPUs (AMD EPYC).", "r²SCAN single point with density of states (4 atoms, 2,420 k-points): 13 s on 16 vCPUs (AMD EPYC).", "r²SCAN+SOC single point with density of states (4 atoms, 2,420 k-points): 31 s on 16 vCPUs (AMD EPYC).", "Together these used 37 vCPU-minutes."]}}